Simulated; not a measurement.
{"title": "H• breaking the Si–Ge back bond of (*Ge)₂(*GeF)SiF, from the Si side, on Si₀.₅Ge₀.₅(100)-(2×1), with one F on each dimer atom, at site 4", "sort": "a radical's attack on a back bond", "process": "chemical etching, by neutral molecules or atoms in a vacuum, with no ions, light or solvent", "equation": "(*Ge)₂(*GeF)SiF + H(g) → (*Ge)(*GeF)SiHF + *Ge•", "notation": "A star marks an atom that is bound to the rest of the solid, a dot a dangling bond, and (g) one molecule or atom in the gas.", "surface": "Si₀.₅Ge₀.₅(100)-(2×1), with one F on each dimer atom. It was made from the H-ended face, with F in place of each H.", "molecules": ["H, hydrogen atom"], "series": [{"series": "A radical breaks one of a surface atom's bonds (the surface: Si₀.₅Ge₀.₅(100)-(2×1), with one F on each dimer atom; the site: 4; the bond: to *Ge (a back bond); the atom's end groups: F; the atom's bonds to the solid: 3; the atom that the radical attacks: the reacting one)", "what_changes": "the etchant", "here": "H"}, {"series": "A radical breaks one of a surface atom's bonds (the etchant: H; the surface: Si₀.₅Ge₀.₅(100)-(2×1), with one F on each dimer atom; the site: 4; the atom's end groups: F; the atom's bonds to the solid: 3; the atom that the radical attacks: the reacting one; the kind of bond: one to the solid)", "what_changes": "the bond", "here": "to *Ge (a back bond)"}, {"series": "A radical breaks one of a surface atom's bonds (the etchant: H; the atom's end groups: F; the atom's bonds to the solid: 3; the atom that the radical attacks: the reacting one; the kind of bond: one to the solid)", "what_changes": "the surface and its site, and where an atom has unlike bonds the one that breaks", "here": "Si₀.₅Ge₀.₅(100)-(2×1), with one F on each dimer atom; site 4; (*Ge)₂(*GeF)SiF; bond to *Ge (a back bond)"}, {"series": "A radical breaks one of a surface atom's bonds (the etchant: H; the surface: Si₀.₅Ge₀.₅(100)-(2×1), with one F on each dimer atom; the site: 4; the atom's end groups at first: F; the atom that the radical attacks: the reacting one; the kind of bond: one to the solid; the earlier steps' gas: F₂)", "what_changes": "the number of earlier steps on that atom, and where an atom has unlike bonds the one that breaks", "here": "0, (*Ge)₂(*GeF)SiF, bond to *Ge (a back bond)"}, {"series": "A radical breaks one of a surface atom's bonds (the etchant: H; the surface: Si₀.₅Ge₀.₅(100)-(2×1), with one X on each dimer atom; the site: atom 53, (*Ge)₂(*GeX)SiX; the bond: to *Ge (a back bond); the atom's end groups: X; the atom's bonds to the solid: 3; the atom that the radical attacks: the reacting one)", "what_changes": "the halogen X", "here": "F"}], "method": {"slab": "The slab was cut from the bulk crystal, with 7 atomic layers and an H-capped back. The lowest 2 layers and their H are held. For this record DFT relaxed all but the 32 held atoms of the slab's 80 (Ge₂₈Si₂₈H₁₆F₈), in a periodic cell of 11.07 by 11.07 Å at 90° (1.22 nm²) that is 25 Å high. The cell's sides and the held atoms' places were set beforehand, with our DFT code, another plane-wave PAW code.", "dft": "Plane-wave PAW DFT in VASP 6.6.1, with a cutoff of 500 eV, a 2×2 mesh of k-points shifted from Γ by 0.5 and 0.5 of a step, Gaussian smearing of 0.01 eV and a dipole correction. Each gas is one molecule in a box, at the same cutoff. The PAW datasets are VASP's F_GW_new, Ge_GW, Ge_d, H_GW and Si, whose projectors are applied in real space on slabs. Of an element's two, the one with the d shell as valence is for its atoms in the bonds that the search named, those that leave, those bound to N, O or F before the step, and a gas's. Structures were converged on r²SCAN+rVV10's own forces, to 0.03 eV/Å unless a doubt says otherwise, by our optimiser, in which a learned potential only chooses the next point. Each energy is then a single point from a fresh start, with its total moment held at a whole number. Where a closed shell on a slab had orbitals that polarise easily, or a narrow gap, a start with opposed moments was tried too, and a triplet if that won, if the gap was narrow or, in r²SCAN+rVV10, if one atom had filled and empty levels close together. A molecule with a small gap was tried at other total moments. Other methods began from r²SCAN+rVV10's moments, and on a slab kept an open shell's total. The lowest state is given, and that search can miss a lower one. The values in HSE06-D3(BJ), rev-vdW-DF2 and RPBE are such single points on r²SCAN+rVV10's structures, and not those methods' own minima or saddles. RPBE has no dispersion term, so can put a state that dispersion binds, as it does a large adsorbed molecule, far too high. Short launches in RPBE start each run, seed its spins, and print the charges of r²SCAN+rVV10's orbitals, which they then hold still. Their energies and forces, of which VASP can warn, aren't used. HSE06's exact exchange is on VASP's coarser grid (PRECFOCK = Fast), which by an estimate puts about 1% of such cases off by 0.02 to 0.05 eV, or over 10% of a small value.", "search": "Paths were searched with the potential PET-MAD (PET-MAD-S 1.6, learned from r²SCAN without spin), with D3(BJ) added. From 2 choices of reacting atoms it relaxed 80 poses with the bonds half made, tried to climb from 4 of them to saddles, and drove the bonds from 26 other starts, and found 12 paths, repeats included. One of the lowest paths was then tried in DFT. A lower path, or another reaction altogether, may exist. Any barrier between the gas and the path's start wasn't searched for in DFT. Beside those counts, a second search from 25 new starts, with another learned potential, offered DFT no further path. Paths that begin after some other reaction were refused. That was so for 3 of the first search's tries, so another reaction may come first. The lowest product was also sought by a second search, from new starts.", "clusters": "A value “on a cluster” is the slab's in HSE06-D3(BJ), plus the named method's less HSE06-D3(BJ)'s on H16FGe4Si5, which is cut from each structure around the reacting atoms, with H on its 15 cut bonds. A gas is its own cluster. Those runs are PySCF's, all-electron and scalar-relativistic (X2C), with density fitting and no counterpoise correction. The functionals are in x2c-TZVPPall with added diffuse functions, and the VV10 and rVV10 terms are evaluated on densities that were converged without them. Whatever the cluster leaves out, such as most of a molecule's binding by dispersion, stays the hybrid's. As a test of the cut, the change from r²SCAN+rVV10 to HSE06-D3(BJ) in the reaction energy differs by 0.03 eV between cluster and slab, or 2% of that value. In six steps of deposition, ωB97M-V's values on a cluster lay a mean 0.07 eV (6%) from its values on the whole slab in our DFT code, mostly binding more, and 0.19 eV (25%) for one adsorption.", "zero_point_terms": "They are harmonic, from the vibrations of 9 atoms at and around the reacting bonds, with all the others held. DFT's are from central differences of 0.03 Å, which soften the turning of an X–H, so that a free H₂'s or HF's reads up to about 200i cm⁻¹. "}, "known_errors": ["For five abstractions of H from silanes and germane by H or Br atoms in the gas, whose measured activation energies are 0.03 to 0.22 eV, r²SCAN+rVV10 and HSE06-D3(BJ) gave no barrier, and CCSD(T) on r²SCAN+rVV10's paths was 67% too low, so all missed our mark. The highest step of one atom's removal didn't predict the measured activation energies of eight whole etches of Si and SiO₂, and missed our mark. Three of those, all by halogens or their atoms, had a stage for which no path to a stable product was found, and the other five were off by 0.8 eV on average (about 80%). These checks, and any counts of repeated searches, are from calculations in our DFT code, another code. The quickest 26 of 28 steps that were searched afresh in both codes had the same sort of outcome, though in one a search found only a part of the path. Their r²SCAN+rVV10 barriers and other energies differed by a mean 0.018 eV (under 2%), and by at most 0.05 eV but for two reaction energies (0.13 and 0.28 eV), whose searches probably found different products. The other 2 weren't compared.", "In a random 44 steps with a whole barrier, a harder search from another seed moved that by a mean 0.04 eV (3%), and lowered no highest saddle by over 0.05 eV, but in two it found only a barrier 0.3 or 0.5 eV (5 or 48%) higher. Of eight with a partial or stray path, it lowered one by 1.05 eV (75% of those barriers' mean). Of 11 with no barrier, it gave a saddle in one. ", "Energies are electronic ones, extrapolated to no smearing, with no zero-point, thermal or entropy terms and no spin–orbit coupling. They hold for this slab and coverage, and the slab's size wasn't varied for this case."], "doubts": ["Semilocal DFT spreads an unpaired electron too widely, which usually lowers a radical's barriers, and can remove them.", "The alloy is one random arrangement, with each layer half Ge and every dimer Si–Ge, whereas Ge gathers at a real face."], "reacting_bonds": {"mechanism_searched": "The radical binds to the reacting Si atom, and the bond parts. An attack on the bond's other atom is another step.", "site_and_mechanism": "directly", "bonds_to_form": ["Si53–H81"], "bonds_to_break": ["Si53–Ge45"]}, "outcome": "No barrier was found along this path. DFT followed it downhill to the reacted state. It starts 0.06 eV below the reactants apart, with the gas's nearest atom 2.7 Å from one of the surface's.", "values": [{"quantity": "barrier from the path's start to its end", "definition": "No saddle was found, in r²SCAN+rVV10. The other methods didn't test that.", "eV": {"r²SCAN+rVV10": 0.0}}, {"quantity": "reaction energy", "definition": "The energy of the path's end less that of the reactants apart. It's negative where the step releases energy. The product is the minimum in which this path ends, and may not be the lowest.", "eV": {"r²SCAN+rVV10": -1.34, "HSE06-D3(BJ)": -1.2, "rev-vdW-DF2": -1.47, "RPBE": -1.25, "ωB97M-V on a cluster": -1.33}, "agreement": "The slab's 3 methods with dispersion agree on the sign, and span 0.27 eV, or 20% of r²SCAN+rVV10's value. RPBE, without dispersion, has the same sign as r²SCAN+rVV10.", "zero_point_term_to_add_eV": {"r²SCAN+rVV10": 0.2}}, {"quantity": "reaction energy to the lowest product found", "definition": "The same equation's energy, to the lowest product of a separate search over sites and conformers, which a learned potential proposed and DFT relaxed. No path to that product was calculated. This case's series take this value. Its route or site: directly. In it Ge45 is bonded to Si37, Si40 and Ge52; Si53 is bonded to H81, F77, Ge46 and Ge50; H81 is bonded to Si53.", "eV": {"r²SCAN+rVV10": -1.4, "HSE06-D3(BJ)": -1.25, "rev-vdW-DF2": -1.54, "RPBE": -1.32}, "agreement": "The slab's 3 methods with dispersion agree on the sign, and span 0.29 eV, or 21% of r²SCAN+rVV10's value. RPBE, without dispersion, has the same sign as r²SCAN+rVV10."}], "states": {"about": "All of these are r²SCAN+rVV10's, unless a key names another method. An atom's number is its place in the cell, and a bonded neighbour is any atom within about 1.3 times the sum of the covalent radii, which at a saddle can be a mere contact. Energies count from the surface before the step, with any arriving gas far away. Stiff vibrations are the harmonic ones above 1300 cm⁻¹, of the atoms around the reacting bonds alone. An atom's moment is that within its Voronoi cell. A slab's gap and edges are those of the whole thin slab at its k-points, surface states and underside included, so they aren't the material's own. Those points omit Γ, so they can overstate even the slab's gap, and serve only to compare states. The dipole is the whole cell's, and is positive where its positive end is on top. Bader's charges are left out where their basins were doubtful, and on a slab with covalent bonds between like atoms, where their signs can mislead. Hirshfeld's are on another scale, and are usually several times smaller. ", "in_order": [{"state": "the surface before the step", "is": "a minimum", "lengths_Å": {"Si53–Ge45": 2.38}, "bonded_neighbours_Å": {"Ge45": "Si53 2.38, Si37 2.41, Si40 2.43, Ge52 2.45", "Si53": "F77 1.59, Ge46 2.38, Ge45 2.38, Ge50 2.46"}, "hirshfeld_charges_e": {"Ge45": -0.02, "Si53": 0.22}, "gap_eV": {"r²SCAN+rVV10": 1.41, "HSE06-D3(BJ)": 1.83}, "band_edges_from_the_vacuum_eV": {"r²SCAN+rVV10": {"highest_filled": -7.05, "lowest_empty": -5.64}, "HSE06-D3(BJ)": {"highest_filled": -7.37, "lowest_empty": -5.54}}, "dipole_e_Å": -1.4}, {"state": "the arriving gas", "is": "an atom of H", "bonded_neighbours_Å": {"H81": "none"}, "hirshfeld_charges_e": {"H81": 0.0}, "moments_muB": {"molecule": 1.0, "H81": 1.0}}, {"state": "the path's start", "is": "no minimum, but the point from which DFT's free relaxation began, as the potential's search placed it", "energy_eV": -0.06, "lengths_Å": {"Si53–H81": 3.58, "Si53–Ge45": 2.38}}, {"state": "the path's end", "is": "a minimum", "energy_eV": -1.34, "lengths_Å": {"Si53–H81": 1.48, "Si53–Ge45": 3.38}, "stiff_vibrations_per_cm": [2200], "bonded_neighbours_Å": {"Ge45": "Si37 2.39, Si40 2.40, Ge52 2.45", "Si53": "H81 1.48, F77 1.60, Ge46 2.43, Ge50 2.44", "H81": "Si53 1.48"}, "hirshfeld_charges_e": {"Ge45": 0.02, "Si53": 0.28, "H81": -0.05}, "moments_muB": {"cell": 1.0, "Ge45": 0.51}, "gap_eV": {"r²SCAN+rVV10": 0.49, "HSE06-D3(BJ)": 0.84}, "dipole_e_Å": -1.28}]}, "structures": {"about": "Positions in Å of the reacting groups and the atoms that hold them, with the vacuum along +z. The minima and saddles are r²SCAN+rVV10's. The slab is periodic in its plane, so two bonded atoms may be printed a cell apart.", "the path's start": "Si37 8.28 5.53 12.39; Si40 11.10 2.76 12.56; Ge45 9.66 4.21 13.86; Ge46 12.37 6.94 13.97; Ge50 8.81 7.75 15.09; Ge52 7.77 3.33 15.13; Si53 10.54 6.00 15.16; F77 10.88 5.54 16.65; H81 11.24 7.62 18.28", "the path's end": "Si37 8.30 5.55 12.38; Si40 11.12 2.74 12.52; Ge45 9.68 4.19 13.78; Ge46 12.27 6.92 14.03; Ge50 8.73 7.90 15.15; Ge52 7.81 3.35 15.13; Si53 10.70 6.66 15.86; F77 10.46 5.19 16.46; H81 11.26 7.47 16.97"}, "run_times": ["search for the step's paths with the learned potential PET-MAD and D3(BJ) (81 atoms): 1,685 s on 16 vCPUs (AMD EPYC).", "starts for a second search with the learned potential PET-MAD and D3(BJ) (81 atoms): 176 s on 8 vCPUs (AMD EPYC).", "searches for saddles and their ends with a learned potential, and not DFT (81 atoms): 224 s on one shared H100.", "search for the lowest product with the learned potential PET-MAD and D3(BJ) (81 atoms): 241 s on 16 vCPUs (AMD EPYC).", "first guesses at the step's saddles with the learned potential PET-MAD and D3(BJ) (81 atoms): 208 s on 16 vCPUs (AMD EPYC).", "relaxations with a learned potential, and not DFT (81 atoms): 18 s on one shared H100.", "checks of the proposed structures with the learned potential PET-MAD and D3(BJ) (81 atoms): 42 s on 8 vCPUs (Intel Xeon).", "single points of a molecule or a capped cluster in HSE06-D3(BJ), ωB97M-V, r²SCAN+rVV10, in a triple-zeta basis, in PySCF, 2 runs (25 to 26 atoms): 269 to 769 s each on 16 vCPUs (AMD EPYC).", "single points of a molecule or a capped cluster in HSE06-D3(BJ), ωB97M-V, r²SCAN+rVV10, in a triple-zeta basis, in PySCF (1 atoms): 7 s on 8 vCPUs (Intel Xeon)."]}